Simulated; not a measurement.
{"formula": "C21H30AgF6Sb", "space_group": "R3", "property": "refractive index and optical absorption", "method": {"name": "r²SCAN+rVV10 by independent particles, moved to HSE06's gap, without excitons, local fields, phonons or spin–orbit coupling", "program": "dft", "known_error": "In our tests on three crystals of molecules or rare-gas atoms the refractive index was 6 to 9% too high, partly because their relaxed cells are denser than the measured ones."}, "notes": ["If p, d or f levels of Sb form a band edge, spin–orbit coupling mixes them, which can brighten a weak or forbidden transition, though not one that parity forbids, and can shrink the spread between polarisations.", "The onsets rest on HSE06's gap, which is too narrow in such crystals, and leave out excitons, which lower a real edge and so take back much of that error, or reverse it. In our two tests, that gap lay 0.3 and 0.4 eV above the measured edge of absorption.", "The remaining notes are on the crystal's structure and ground state.", "r²SCAN+rVV10 puts Cu's and Ag's filled d levels too high, so such a compound's gap is typically 0.6 to 1.1 eV too narrow, and can close."], "structure": {"cell": {"a": 11.29, "c": 13.881}, "sites": [["Ag", "3a", 0, 0, 0.0015], ["C", "9b", 0.0018, 0.2463, 0.5722], ["C", "9b", 0.0829, 0.4048, 0.5609], ["C", "9b", 0.0961, 0.8847, 0.594], ["C", "9b", 0.1054, 0.751, 0.5932], ["C", "9b", 0.1324, 0.4542, 0.6619], ["C", "9b", 0.1907, 0.7655, 0.681], ["C", "9b", 0.2135, 0.4236, 0.5118], ["Sb", "3a", 0, 0, 0.2834], ["H", "9b", 0.0073, 0.6568, 0.5873], ["H", "9b", 0.0264, 0.4471, 0.5254], ["H", "9b", 0.0267, 0.8791, 0.5373], ["H", "9b", 0.0653, 0.2609, 0.0486], ["H", "9b", 0.0574, 0.8989, 0.6626], ["H", "9b", 0.1189, 0.3768, 0.2952], ["H", "9b", 0.1339, 0.4167, 0.1717], ["H", "9b", 0.1483, 0.7282, 0.752], ["H", "9b", 0.1359, 0.0945, 0.8343], ["H", "9b", 0.1756, 0.8073, 0.4436], ["F", "9b", 0.0774, 0.9207, 0.2027], ["F", "9b", 0.1593, 0.0816, 0.3609]], "relaxed_in": "r²SCAN+rVV10", "starting_structure": "a measured one from the Crystallography Open Database"}, "values": {"refractive_index_at_long_wavelengths": 1.67, "electronic_permittivity": 2.78, "refractive_index_at_589_nm": 1.69, "refractive_index_at_589_nm_by_polarisation": {"across c": 1.72, "along c": 1.63}, "birefringence_at_long_wavelengths": 0.076, "birefringence_at_589_nm": 0.089, "abbe_number": 40, "onset_of_direct_absorption_at_1_per_μm_eV": 4.78, "onset_above_band_gap_eV": 0.15, "onset_of_direct_absorption_at_10_per_μm_eV": 5.71, "direct_absorption_at_589_nm_per_μm": 0, "efficiency_of_an_ideal_solar_cell_0.5_μm_thick_by_direct_absorption_percent": 0.0}, "ground_state": {"method": "r²SCAN+rVV10", "program": "dft", "energy_above_hull_meV_per_atom": 124, "magnetic_order": "none"}, "notes_on_the_results": {"notes": ["Every transition is moved up by 0.84 eV, which makes the least direct gap 4.65 eV, as in HSE06. That is also its band gap, to within 0.02 eV.", "The transition across r²SCAN+rVV10's least direct gap, at Γ, is weak: its Kane energy 2|p|²/m is 0.10 eV, as a mean over polarisations (0.15 across c and 0.00 along c). That is summed over the 2 transitions within about 0.03 eV of the lowest. The first transition at that point whose mean Kane energy is 1 eV or more lies 1.11 eV higher.", "Some polarisation reaches 1 per μm at 4.75 eV, and at 4.89 eV all of them do, a spread of 0.13 eV. By axis, it is first reached at 4.75 eV across c and 4.89 eV along c.", "Up to 12 eV, the mean ε₂, smoothed by 0.1 eV, has 6 peaks, of which the lowest in energy and the most prominent are 6.2 at 5.8 eV, 1.6 at 7.9 eV, 1.6 at 9.2 eV and 3.6 at 11.1 eV.", "The remaining notes are on the crystal's structure and ground state.", "Its volume ends 5% smaller than in the measured structure from which it began. The calculation leaves out thermal and zero-point expansion."]}, "run_times": {"this_property": ["HSE06 single point with band energies (59 atoms, 3×3×3 k-mesh, bands at 4 k-points): 1.9 min on 16 vCPUs (Intel Xeon).", "r²SCAN+rVV10 single point with independent-particle optics (59 atoms, 32 k-points, 227 bands, k·p interpolation between the k-points): 43 s on 16 vCPUs (Intel Xeon).", "r²SCAN+rVV10 single point with independent-particle optics (59 atoms, 32 k-points, 1 k-point for the optics, 86 empty bands): 14 s on 16 vCPUs (AMD EPYC).", "Together these used 46 vCPU-minutes."]}}